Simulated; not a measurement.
{"formula": "K3MnCrO8", "space_group": "R3m", "property": "point defect", "of": {"defect": "interstitial Cr"}, "method": {"name": "r²SCAN supercell at one k-point, searched from several starting structures in PBEsol, corrected for its size, and set against HSE06's band edges", "program": "VASP 6.6.1, with our DFT code for the band edges and the permittivity, and pydefect 0.10.1 for the correction"}, "notes": ["Charges from +4 to 0 were calculated, in a supercell of 52 atoms whose images lie 9.7 Å apart. There, at one mean-value k-point, away from Γ, VASP relaxed 20 defect structures with PBEsol, and then, with r²SCAN, the best at each charge that the defect held. A relaxation stops, often at its first step in the second functional, once it is predicted to gain under 4 meV more in the first or 8 meV in the second, and that gain is counted. One that runs out of steps may have up to 50 meV left. The size correction (after Kumagai and Oba) uses a static permittivity of 5.7 to 8.5 by axis.", "By these energies the crystal can't form from O₂ at 1000 K and 1 bar (−1.10 eV for O), so, of the growths that its competing phases allow, the one that needs the least of that gas is taken, whether or not it is the best. These energies put the crystal 6 meV per atom above its competing phases of other formulas, which is within the functional's error, so it is taken as level with them, which narrows the chemical potentials' range or fixes them. From its element at 0 K, whatever else that would form, it costs 8.14 eV less."], "caution": "Some of these results are doubtful; see the notes after them.", "values": {"host_band_gap_eV": 2.05, "stable_charges": [2, 1, 0], "further_charges_may_be_stable": true, "transition_levels": [{"charges": "+2/+1", "above_valence_band_eV": 0.58, "below_conduction_band_eV": 1.46}, {"charges": "+1/0", "above_valence_band_eV": null, "below_conduction_band_eV": null}], "formation_energy_with_fermi_level_at_valence_band_top_eV": {"+3": 3.56, "+2": 2.96, "+1": 3.54, "0": null}, "formation_energy_with_fermi_level_in_mid_gap_eV": 4.57, "growth_for_these_energies": {"chemical_potentials_from_elements_at_0_K_eV": {"Cr": -8.14}, "in_equilibrium_with": ["the phases into which the crystal would decompose, in its place", "solid K₂CrO₄ from the Materials Project", "solid KMn₈O₁₆ from the Materials Project", "solid K₃Mn₂O₈ from the Materials Project"]}, "unpaired_electrons": {"+2": null, "+1": 5}}, "structure": {"cell": {"a": 5.755, "c": 21.16}, "sites": [["K", "3a", 0, 0, 0], ["K", "3a", 0, 0, 0.1935], ["K", "3a", 0, 0, 0.4054], ["Mn", "3a", 0, 0, 0.6066], ["Cr", "3a", 0, 0, 0.7921], ["O", "3a", 0, 0, 0.5316], ["O", "3a", 0, 0, 0.8696], ["O", "9b", 0.1547, 0.8453, 0.7653], ["O", "9b", 0.1821, 0.8179, 0.2984]], "relaxed_in": "r²SCAN", "starting_structure": "a calculated one from the Materials Project"}, "ground_state": {"method": "r²SCAN", "program": "our DFT code", "energy_above_hull_meV_per_atom": 8, "magnetic_order": "none"}, "notes_on_the_results": {"notes": ["Aligned by the mean electrostatic potential, HSE06's valence-band top lies 0.64 eV below r²SCAN's, and its conduction-band bottom 0.37 eV above r²SCAN's, whose gap is 1.04 eV with the supercell's settings. Unless it is said below, a deep level stays put while those edges move, so its depth changes by that edge's shift.", "The level (+1/0) isn't given: a further electron may well be held like the one before it, but this method can't show how deeply. It isn't known whether the defect can turn negative.", "At a charge of +2, with two unpaired electrons and 59% of the atoms' spin on one Cr, it has 5 O at 1.85 to 1.96 Å, and 2 O atoms have moved 0.8 to 1.0 Å towards it. At a charge of +1, with five unpaired electrons and 78% of the atoms' spin on one Cr and one Mn, it has 5 O at 1.86 to 1.97 Å, and one O atom has moved 1.0 Å towards it.", "Where Cr has a partly filled d or f shell, its levels are less sure, since r²SCAN misplaces such a shell. The spin isn't settled, since with four unpaired electrons the charge of +2 lies only about 0.04 eV higher than with two. At a charge of 0 a state with two unpaired electrons lay lowest in PBEsol, but had some of its charge in a band. So the one that was kept, with four unpaired electrons, may be an excited state, and that charge more stable than it seems.", "These further numbers aren't settled. By r²SCAN's own states, at +4, +3, +2, +1 and 0, (+1/0) lies 0.05 eV inside the conduction band. A carrier in a wide orbital is counted from its band edge there, and moves with it from r²SCAN to HSE06. The energy of so spread an electron depends on the cell. At its one k-point, the perfect crystal's lowest empty level lies 0.00 eV above the conduction-band bottom.", "These numbers aren't settled, and are only for information. With the Fermi level at the valence-band top, the formation energy came out at 5.34 eV or less at a charge of 0. A bound isn't a run's energy, but that of the next charge with a weakly bound carrier added.", "With the Fermi level at the valence-band top, the formation energy is 5.18 eV at a charge of +4. By these runs that charge is never stable, and in a larger cell the defect may not keep it.", "At a charge of +3, where it isn't stable, the last carriers may be the band's own, which only so small a cell holds near the defect. The size correction reaches 3.4 eV, so the energy at a charge of +3 and +2 is less sure. The level (+2/+1) lies inside r²SCAN's own valence band, and would leave the gap if it moved with that edge to HSE06's. Only its likeliest places were calculated, so a lower one may have been missed. Only the nearest neighbours are listed, so longer bonds may be left out.", "The remaining notes are on the crystal's structure and ground state.", "At its size, the gap in r²SCAN is typically 20 to 40% too narrow, by our tests, and can be under half the real one."], "on_the_method": {"known_error": "This sort of defect wasn't checked systematically, but donors' levels deeper than 0.1 eV were 0.4 eV from measured ones on average, and anion vacancies' 0.6 eV; formation energies were 0.5 eV off for Schottky and Frenkel pairs, nearly all in halides, and a like calculation of neutral oxygen vacancies was 0.8 eV off."}}, "run_times": {"this_property": ["Our DFT code, r²SCAN single point (13 atoms, 4×4×4 k-mesh): 12 s on 4 vCPUs (Intel Xeon).", "Our DFT code, HSE06 single point with band energies (13 atoms, 108 k-points, bands at 2 k-points): 93 s on 16 vCPUs (Intel Xeon).", "Our DFT code, r²SCAN single point with band energies (13 atoms, 108 k-points, bands at 4 k-points): 18 s on 4 vCPUs (Intel Xeon).", "Our DFT code, r²SCAN DFPT Γ-point phonons, permittivity and Born charges with their ground state (13 atoms, 128 k-points, further k-points of its own for the field's response): 52 s on 16 vCPUs (AMD EPYC).", "pydefect, finite-size charge corrections, 27 runs: 2 to 4 s each on 4 vCPUs, summing to 66 s.", "Its runs, timed or not, include those on the perfect crystal, and any on an element, but not those behind its hull of competing phases."]}}